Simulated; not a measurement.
{"compound": "Al2(tBu)4(CH5N2)2", "formula": "C18H46Al2N4", "g_per_mol": 372.6, "ligands_with_charges_guessed_from_their_bond_lengths": {"tBu": "C[C-](C)C, bound by 1 C", "CH5N2": "C[N-]N, bound by 2 N to 2 metal atoms"}, "crystal": "The start is a measured structure (at 153 K, Werner Uhl et al., 2009, doi:10.1021/ic8016134; COD 4301209). Some of its sites were disordered, and only one of each was kept. As it's used here, it's in P2_1/c and is made of molecules, with 2 C18H46Al2N4 in a primitive cell.", "method": "Plane-wave PAW DFT in VASP 6.6.1, at 520 eV, without spin–orbit coupling. rev-vdW-DF2 relaxed the crystal, with its cell and in its starting symmetry unless a mode at Γ proved clearly unstable, and the free molecule. r²SCAN-D4, r²SCAN+rVV10 and, in all but the dearest crystals, PBE0-D4 are single points on those structures. The compound is taken to stay this crystal and to evaporate whole: melting, other crystal forms, the loss of a ligand and decomposition weren't calculated, so a value doesn't show that it can be sublimed. Each molecule is in a cube that keeps it over 9 Å from its images, with a dipole correction. The crystal's k-mesh is 2×2×2 for its energies, in a primitive cell of 8.6×12.2×11.9 Å, and repeats over at least 10.5 Å for its relaxation. PBE0's exact exchange is cut off at 7 Å in both phases. No other size of molecule was tried in the vapour. Its vibrations weren't calculated, so it has no vapour pressure, and the crystal's stability is untested.", "known_errors": ["In a check against measurements, rev-vdW-DF2 met our marks for enthalpies and temperatures, but missed our mark for changes between like compounds. They're mostly halides, carbonyls, cyclopentadienyls and β-diketonates, with no amide or alkoxide. Some vibrations, single points and gases' shapes were redone after its first scores.", "On 69 measured crystals the enthalpy's mean error was 13% in rev-vdW-DF2, 13% in r²SCAN-D4, 19% in r²SCAN+rVV10 and 11% in PBE0-D4, with biases of +8%, +3%, +17% and +3%. Part of that is the measurements', as two of one compound differ by 13% on average, in the 39 that have several. In rev-vdW-DF2 the change between 92 like pairs was off by 14 kJ/mol (81% of its mean size), with the right sign in 40 of the 53 changes of 10 kJ/mol or more.", "On 29, the kelvins at which a measured pressure is reached were off by 8%, 12%, 8% and 12%, in that order of methods, and the pressures by a mean 1.0, 1.6, 1.0 and 1.7 powers of ten. For the 16 metal-organics, hypothetical packings included, log10 of the calculated pressure over the measured one averaged +1.2, +1.9, +0.1 and +2.4, and 9 M(acac)3's entropies of sublimation were 12 to 20% too high, which r²SCAN+rVV10's high enthalpies offset.", "Hypothetical packings were off by 24% in 25 enthalpies and 15% in 6 temperatures, in rev-vdW-DF2. The worst temperature, ZrBr4's, was off by -44%.", "A second DFT program, our DFT code, repeated 44 early crystals' static energies on the same structures. It differed by a mean 1.5% in r²SCAN+rVV10, but was always lower in rev-vdW-DF2: by 4 to 7% for compounds with carbon, and by up to 18% for halides.", "In small crystals, 680 eV (six tested) or finer grids (five) moved the static energies by 0.6% at most. Another 3 Å on the least vacuum and the mesh's least repeat (eleven) moved them by up to 0.3%, or 2% in SbI3. A larger cell for the vibrations moved six crystals' entropies by up to 1.6%, and their lowest optical modes by up to 7%, but in 39 whose first cell had forces of over 0.04 eV/Å it moved the entropy by up to 6%, and in 17 of those a low mode by 10 to 58%. ", "For a random 30 early molecules of over 35 atoms, a longer search of the gas's shapes, from another seed, gained at most 0.6 kJ/mol (0.3% of the static energy). "], "spin": {"net_unpaired_electrons": "0", "about": "No other spin of the crystal's own molecule was calculated. The monomer's spin was chosen separately."}, "sublimation": [{"change": "Al2(tBu)4(CH5N2)2, crystal → Al2(tBu)4(CH5N2)2, gas", "static_energy_kJ_per_mol": {"rev-vdW-DF2": 133.9, "r²SCAN-D4": 116.1, "r²SCAN+rVV10": 137.1, "PBE0-D4": 104.0, "range": "33.1 kJ/mol, 27% of their mean size"}, "enthalpy_at_298_K_kJ_per_mol_guessed_as_2RT_less": {"rev-vdW-DF2": 128.9, "r²SCAN-D4": 111.1, "r²SCAN+rVV10": 132.1, "PBE0-D4": 99.0, "range": "33.1 kJ/mol, 28% of their mean size"}}, {"change": "1/2 Al2(tBu)4(CH5N2)2, crystal → AlC9H23N2 (the monomer), gas", "static_energy_kJ_per_mol": {"rev-vdW-DF2": 164.8, "r²SCAN-D4": 160.8, "r²SCAN+rVV10": 173.2, "PBE0-D4": 154.8, "range": "18.4 kJ/mol, 11% of their mean size"}, "enthalpy_at_298_K_kJ_per_mol_guessed_as_2RT_less": {"rev-vdW-DF2": 159.9, "r²SCAN-D4": 155.8, "r²SCAN+rVV10": 168.3, "PBE0-D4": 149.8, "range": "18.5 kJ/mol, 12% of their mean size"}}], "parts_of_the_first_static_energy_kJ_per_mol": {"parting_the_rigid_molecules_in_rev-vdW-DF2": 142.5, "their_relaxing_in_the_gas_in_rev-vdW-DF2": -8.6, "the_D4_term_of_r²SCAN-D4": 80.8, "the_D4_term_of_PBE0-D4": 122.5}, "in_rev-vdW-DF2": {"mean_bonds_Å": {"measured": {"Al–N": 1.958, "Al–C": 1.995}, "relaxed_crystal": {"Al–N": 1.951, "Al–C": 2.022}, "gas": {"Al–N": 1.951, "Al–C": 2.022}}, "crystal": {"density_g_per_cm3": 1.055, "short_contacts_between_molecules_Å": {"C···H": 2.83, "H···H": 2.3, "C···C": 3.48}, "space_group": "P2_1/c", "hall_symbol": "-P 2ybc", "cell_Å_and_degrees": [8.593, 11.946, 12.166, 90.0, 110.109, 90.0], "fractional_sites": "Al 0.8477 0.0243 0.3517; N 0.8854 0.8892 0.4366; N 0.0553 0.1117 0.4367; C 0.7616 0.8017 0.3935; C 0.6727 0.1125 0.4975; C 0.6676 0.2393 0.3342; C 0.4895 0.0686 0.2943; C 0.6996 0.9761 0.0973; C 0.9293 0.1129 0.1547; C 0.9898 0.9106 0.1927; C 0.6595 0.1163 0.3683; C 0.8666 0.0037 0.1918; H 0.8141 0.7174 0.4220; H 0.7158 0.8023 0.2970; H 0.6523 0.8121 0.4221; H 0.7941 0.1424 0.5566; H 0.6524 0.0271 0.5250; H 0.5758 0.1663 0.5124; H 0.5658 0.2885 0.3480; H 0.6556 0.2494 0.2414; H 0.7837 0.2806 0.3881; H 0.4641 0.0774 0.1995; H 0.3889 0.1143 0.3139; H 0.4757 0.9792 0.3120; H 0.6084 0.0437 0.0867; H 0.7155 0.9653 0.0109; H 0.6433 0.8981 0.1152; H 0.9358 0.1039 0.0654; H 0.8472 0.1848 0.1516; H 0.0558 0.1355 0.2125; H 0.9981 0.9013 0.1039; H 0.9529 0.8291 0.2190; H 0.1167 0.9280 0.2529; H 0.1502 0.0909 0.4055; H 0.0262 0.1938 0.4101"}, "gas": {"Al2(tBu)4(CH5N2)2": {"search": "The learned potential OrbMol-v2 relaxed 48 shaken starts, with any groups turned, and no other isomer tried. DFT relaxed the shape that it has in the crystal's start, and the potential's lowest. The second ended lower, by 6.1 kJ/mol.", "ligand_atoms_at_bonding_distance": "Al has 2 C and 2 N (×2)", "dipole_D": 0.0, "structure_Å": "Al -1.196 0.330 1.344; Al 1.196 -0.330 -1.344; N -1.582 -0.287 -0.396; N 1.582 0.287 0.396; N 0.633 1.137 1.085; N -0.633 -1.137 -1.085; C -2.931 -0.724 -0.710; C 2.931 0.724 0.710; C -0.547 -2.448 1.997; C 0.335 -0.789 3.621; C -2.097 -1.342 3.599; C -2.329 2.983 0.738; C -3.771 1.594 2.211; C -1.667 2.568 3.106; C 0.547 2.448 -1.997; C -0.335 0.789 -3.621; C 2.097 1.342 -3.599; C 2.329 -2.983 -0.738; C 3.771 -1.594 -2.211; C 1.667 -2.568 -3.106; C -0.860 -1.123 2.712; C -2.313 1.932 1.859; C 0.860 1.123 -2.712; C 2.313 -1.932 -1.859; H -3.143 -1.771 -0.394; H -3.136 -0.657 -1.799; H -3.652 -0.066 -0.202; H 3.136 0.657 1.799; H 3.652 0.066 0.202; H 3.143 1.771 0.394; H 0.373 -2.377 1.394; H -1.378 -2.772 1.342; H -0.389 -3.268 2.730; H 0.483 -1.581 4.385; H 0.196 0.158 4.172; H 1.278 -0.727 3.048; H -2.339 -0.454 4.205; H -1.925 -2.181 4.306; H -2.995 -1.597 3.010; H -2.762 2.590 -0.198; H -2.933 3.865 1.039; H -1.321 3.363 0.496; H -4.305 2.507 2.548; H -4.333 1.203 1.347; H -3.852 0.853 3.022; H -2.236 3.467 3.423; H -0.630 2.907 2.923; H -1.647 1.879 3.967; H 0.389 3.268 -2.730; H -0.373 2.377 -1.394; H 1.378 2.772 -1.342; H -0.483 1.581 -4.385; H -0.196 -0.158 -4.172; H -1.278 0.727 -3.048; H 2.339 0.454 -4.205; H 1.925 2.181 -4.306; H 2.995 1.597 -3.010; H 2.762 -2.590 0.198; H 2.933 -3.865 -1.039; H 1.321 -3.363 -0.496; H 4.333 -1.203 -1.347; H 3.852 -0.853 -3.022; H 4.305 -2.507 -2.548; H 2.236 -3.467 -3.423; H 0.630 -2.907 -2.923; H 1.647 -1.879 -3.967; H 0.621 2.092 0.676; H 0.976 1.257 2.053; H -0.621 -2.092 -0.676; H -0.976 -1.257 -2.053"}, "AlC9H23N2 (the monomer)": {"search": "The learned potential OrbMol-v2 relaxed 40 shaken starts, with its groups turned and its ligands swung about the metal. DFT relaxed the shape that it has in the crystal's start, and the potential's lowest. The second ended lower, by 17.3 kJ/mol. A longer search with the potential, from another seed, then proposed a form. DFT relaxed that, which gained under 0.3 kJ/mol, if anything.", "net_unpaired_electrons": 0, "ligand_atoms_at_bonding_distance": "Al has 2 C and 2 N", "dipole_D": 2.65, "structure_Å": "Al 0.023 -0.136 -0.102; N 0.298 -2.089 -0.531; N 1.008 -1.081 -1.329; C 2.277 -1.519 -1.838; C -2.350 -0.300 -1.757; C -2.597 1.212 0.221; C -1.165 1.897 -1.714; C 1.143 1.836 1.694; C -0.140 0.012 2.827; C 2.129 -0.451 1.885; C -1.623 0.706 -0.852; C 0.824 0.331 1.672; H -0.265 -2.726 -1.108; H 0.927 -2.642 0.070; H 2.965 -1.897 -1.048; H 2.768 -0.659 -2.320; H 2.173 -2.316 -2.603; H -2.748 -1.157 -1.185; H -1.686 -0.694 -2.545; H -3.213 0.181 -2.261; H -3.478 1.695 -0.250; H -2.134 1.962 0.884; H -2.977 0.395 0.858; H -2.036 2.381 -2.202; H -0.475 1.583 -2.517; H -0.658 2.675 -1.117; H 0.239 2.455 1.566; H 1.598 2.124 2.665; H 1.860 2.123 0.905; H 0.317 0.285 3.801; H -1.087 0.570 2.746; H -0.388 -1.062 2.876; H 2.601 -0.168 2.849; H 2.867 -0.257 1.089; H 1.959 -1.542 1.929"}}}, "run_times": ["r²SCAN single point on a molecule, to choose its spin, in VASP (70 atoms): 43 s on 32 vCPUs (Intel Xeon).", "rev-vdW-DF2 relaxation of a crystal and its cell in VASP (140 atoms): 782 s on 16 vCPUs (AMD EPYC).", "single points on a crystal, up to r²SCAN+rVV10, in VASP (140 atoms): 453 s on 16 vCPUs (AMD EPYC).", "single points on a crystal, up to PBE0, in VASP (140 atoms): 3,490 s on 16 vCPUs (AMD EPYC).", "rev-vdW-DF2 single point on a molecule in its crystal's shape, in VASP (70 atoms): 92 s on 32 vCPUs (AMD EPYC).", "a search of a molecule's shapes, with the learned potential OrbMol-v2, 3 runs (35 to 70 atoms): 107 to 328 s each on 8 vCPUs (AMD EPYC, Intel Xeon).", "rev-vdW-DF2 relaxation of a molecule in VASP, 2 runs (70 atoms): 498 to 750 s each on 32 vCPUs (AMD EPYC, Intel Xeon).", "single points on a molecule, up to r²SCAN+rVV10, in VASP (70 atoms): 375 s on 32 vCPUs (AMD EPYC).", "single points on a molecule, up to PBE0, in VASP (70 atoms): 316 s on 32 vCPUs (AMD EPYC).", "r²SCAN single point on a molecule, to choose its spin, in VASP (35 atoms): 52 s on 16 vCPUs (AMD EPYC).", "rev-vdW-DF2 relaxation of a molecule in VASP, 3 runs (35 atoms): 292 to 846 s each on 16 vCPUs (AMD EPYC, Intel Xeon).", "single points on a molecule, up to r²SCAN+rVV10, in VASP (35 atoms): 399 s on 16 vCPUs (Intel Xeon).", "single points on a molecule, up to PBE0, in VASP (35 atoms): 302 s on 16 vCPUs (AMD EPYC)."]}